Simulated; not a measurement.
{"formula": "ScHfSn4", "space_group": "Amm2", "property": "plasma frequency and Fermi velocity", "method": {"name": "r²SCAN", "program": "The DFT code and BoltzTraP2 26.3.1", "known_error": "In our tests on 28 metals, its plasma frequencies missed the measured ones by 13% in the median and were mostly too high, most of all in the magnets Fe and FeSn, at 1.7 and 2.6 times the measured."}, "notes": ["BoltzTraP2 interpolated the bands from 654 irreducible k-points. The sums over the Fermi surface are at 300 K, without spin–orbit coupling. The plasma frequency is Drude's, unscreened. All electrons are taken to have one mean free path λ, which isn't calculated. Correlations that make electrons heavier are left out."], "structure": {"cell": {"a": 4.21, "b": 4.162, "c": 15.804}, "sites": [["Sc", "2a", 0, 0, 0], ["Hf", "2b", 0.5, 0, 0.2033], ["Sn", "2a", 0, 0, 0.349], ["Sn", "2a", 0, 0, 0.6662], ["Sn", "2b", 0.5, 0, 0.5359], ["Sn", "2b", 0.5, 0, 0.8504]], "relaxed_in": "r²SCAN", "starting_structure": "a calculated one from the Open Quantum Materials Database"}, "values": {"plasma_frequency_eV": 3.93, "rms_fermi_velocity_1e5_m_per_s": 6.48, "resistivity_times_mean_free_path_1e-16_ohm_m2": 22.5, "lowest_plasma_frequency_eV": 2.93, "highest_plasma_frequency_eV": 4.87, "resistivity_times_mean_free_path_along_best_axis_1e-16_ohm_m2": 15.7, "resistivity_times_mean_free_path_along_worst_axis_1e-16_ohm_m2": 36.2}, "ground_state": {"method": "r²SCAN", "program": "dft", "energy_above_hull_meV_per_atom": 17, "magnetic_order": "none"}, "notes_on_the_results": {"notes": ["The plasma frequency is 4.87 eV along b, 3.74 along a and 2.93 along c, with a root mean square of 3.93. On their own k-mesh, these sums have 0.33 states per eV and atom at the Fermi level.", "The resistivity times λ is 15.7 × 10⁻¹⁶ Ω m² along b, 23.8 along a and 36.2 along c, with a harmonic mean of 22.5."]}, "run_times": {"this_property": ["r²SCAN single point with band energies (6 atoms, 336 k-points, bands at 112 k-points): 31 s on 4 vCPUs (AMD EPYC).", "r²SCAN single point with band energies, 4 runs (6 atoms, 336 k-points): from 13 s (bands at 302 k-points) to 18 s (bands at 320 k-points) on 16 vCPUs (AMD EPYC), summing to 63 s.", "BoltzTraP2, band interpolation and Boltzmann transport, 3 runs (6 atoms, 4 bands): from 5 s (112 irreducible k-points) to 7 s (302 irreducible k-points) on 4 vCPUs (AMD EPYC), summing to 18 s.", "Together these used 20 vCPU-minutes."]}}